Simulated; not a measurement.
{"formula": "Ra2YbB6O12", "space_group": "R-3", "property": "plasma frequency and Fermi velocity", "method": {"name": "r²SCAN", "program": "The DFT code and BoltzTraP2 26.3.1", "known_error": "In our tests on 28 metals, its plasma frequencies missed the measured ones by 13% in the median and were mostly too high, most of all in the magnets Fe and FeSn, at 1.7 and 2.6 times the measured."}, "notes": ["BoltzTraP2 interpolated the bands from 371 irreducible k-points. The sums over the Fermi surface are at 300 K, without spin–orbit coupling. The plasma frequency is Drude's, unscreened. All electrons are taken to have one mean free path λ, which isn't calculated. Correlations that make electrons heavier are left out.", "The remaining notes are on the crystal's structure and ground state.", "Nearly all the compounds of Ra from which the hull is built are copies of like elements' compounds, so a missing competing phase is likelier than usual.", "r²SCAN binds trivalent Yb too weakly, by about 0.6 eV for each Yb atom beyond its usual error, and divalent YbCl₂ by 0.4, in our tests against measurement."], "caution": "Some of these results are doubtful; see the notes after them.", "structure": {"cell": {"a": 7.296, "c": 17.772}, "sites": [["Ra", "6c", 0, 0, 0.2119], ["Yb", "3a", 0, 0, 0], ["B", "18f", 0.0498, 0.216, 0.5845], ["O", "18f", 0.01, 0.7573, 0.086], ["O", "18f", 0.0475, 0.2082, 0.4137]], "relaxed_in": "r²SCAN", "starting_structure": "a guess, made by putting other elements into another crystal's structure, with its cell estimated from like compounds, by learned potentials and a fit to DFT's volumes"}, "values": {"plasma_frequency_eV": 0.75, "rms_fermi_velocity_1e5_m_per_s": 1.5, "resistivity_times_mean_free_path_1e-16_ohm_m2": 325, "lowest_plasma_frequency_eV": 0.69, "highest_plasma_frequency_eV": 0.86, "resistivity_times_mean_free_path_along_best_axis_1e-16_ohm_m2": 278, "resistivity_times_mean_free_path_along_worst_axis_1e-16_ohm_m2": 355}, "ground_state": {"method": "r²SCAN", "program": "dft", "energy_above_hull_meV_per_atom": 0, "magnetic_order": "none"}, "notes_on_the_results": {"notes": ["The plasma frequency is 0.69 eV in the ab plane and 0.86 along c, with a root mean square of 0.75. On their own k-mesh, these sums have 0.13 states per eV and atom at the Fermi level.", "The resistivity times λ is 355 × 10⁻¹⁶ Ω m² in the ab plane and 278 along c, with a harmonic mean of 325.", "r²SCAN puts ytterbium's filled 4f states too high, so the real crystal may be a semiconductor, with no Fermi surface.", "In this method it has few carriers, whose number rests on a slight overlap of the bands, so these figures are only rough.", "The remaining notes are on the crystal's structure and ground state.", "r²SCAN puts ytterbium's filled 4f states too high, which often closes a gap. In that functional the crystal's electrons nearly fill whole bands, so the real one may well be a semiconductor.", "Spin–orbit coupling takes the ground state's density of states at the Fermi level from 0.15 to 0.00 per eV per atom."]}, "run_times": {"this_property": ["r²SCAN single point with band energies, 5 runs (21 atoms, 6×6×6 k-mesh): from 18 s (bands at 125 k-points) to 34 s (bands at 56 k-points) on 16 vCPUs, summing to 2.1 min.", "BoltzTraP2, band interpolation and Boltzmann transport, 3 runs (21 atoms, 8 bands): from 4 s (371 irreducible k-points) to 6 s (125 irreducible k-points) on 4 vCPUs (AMD EPYC), summing to 15 s.", "Together these used 35 vCPU-minutes."]}}